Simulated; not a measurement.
{"formula": "HfTaCo", "space_group": "Ima2", "property": "electric field gradients and quadrupole couplings", "method": {"name": "r²SCAN", "program": "dft", "known_error": "In our tests on 74 crystals, 83 quadrupole couplings of various elements lay typically 10% from the measured ones, and within 25% four times in five, though small ones can be far off."}, "notes": ["The gradients are for atoms at rest. Vzz is the tensor's principal value of largest size. A coupling is the size of eQVzz/h, for the isotope's tabulated quadrupole moment Q (Stone, IAEA, INDC(NDS)-0833, 2021).", "Spin–orbit coupling is left out, which can move the gradients at and beside Hf and Ta. In our tests it moved some heavy elements' by next to nothing, and Bi's in Bi₂Se₃ by over half.", "The remaining notes are on the crystal's structure and ground state.", "r²SCAN puts the magnetic metals Cr, Fe and Co too low in energy beside many of their compounds, so one that has been made can seem unstable, most of all where that element is among its competing phases."], "caution": "Some of these results are doubtful; see the notes after them.", "values": {"sites": {"Hf": {"Vzz_1e21_V_per_m2": 18.9, "asymmetry": 0.31, "isotope": "177Hf", "quadrupole_coupling_size_MHz": 1540, "highest_NQR_line_MHz": 327}, "Ta": {"Vzz_1e21_V_per_m2": -17.4, "asymmetry": 0.97, "isotope": "181Ta", "quadrupole_coupling_size_MHz": 1337, "highest_NQR_line_MHz": 257}, "Co": {"Vzz_1e21_V_per_m2": -2.03, "asymmetry": 0.31, "Vzz_axis": "at 49° to its shortest bond (to Ta)", "isotope": "59Co", "quadrupole_coupling_size_MHz": 20.6, "highest_NQR_line_MHz": 4.37}}}, "structure": {"cell": {"a": 5.192, "b": 6.23, "c": 6.058}, "sites": [["Hf", "4b", 0.25, 0.1599, 0], ["Ta", "4b", 0.25, 0.6724, 0.1702], ["Co", "4a", 0, 0, 0.3458]], "relaxed_in": "r²SCAN", "starting_structure": "a calculated one from the Open Quantum Materials Database"}, "ground_state": {"method": "r²SCAN", "program": "dft", "energy_above_hull_meV_per_atom": 134, "magnetic_order": "none"}, "notes_on_the_results": {"notes": ["By Löwdin's projections, Co's d orbitals hold 7.88 electrons, and dxy + dx²−y² − (dxz + dyz)/2 − dz² is +0.06, with z along the axis of Vzz. These counts move charge from anions to cations, so they compare only between sites with like neighbours, and to about 0.03 electron. A positive imbalance makes Vzz more positive, but uneven p orbitals, which aren't counted, often outweigh it.", "At Hf and Ta, a coarser mesh of k-points may change the gradient by up to a quarter, or by 0.04 × 10²¹ V/m² where it is small.", "Where the asymmetry is near 1, Vzz's sign and axis say little.", "The remaining notes are on the crystal's structure and ground state.", "Another structure of this formula, one from OQMD in space group Fmmm, lies 29 meV per atom below the crystal."]}, "run_times": {"this_property": ["r²SCAN single point with electric field gradients (6 atoms, 16×16×16 k-mesh): 19 s on 16 vCPUs (AMD EPYC).", "r²SCAN single point with electric field gradients (6 atoms, 1,944 k-points): 39 s on 4 vCPUs (AMD EPYC).", "r²SCAN single point (6 atoms, 10×10×10 k-mesh): 73 s on 4 vCPUs (Intel Xeon).", "Together these used 13 vCPU-minutes."]}}